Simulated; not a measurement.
{"material": "amorphous La₇₉Mg₂₁ oxide", "family": "amorphous high-κ oxides", "design": {"base": "La", "second": "Mg", "second_percent": 21, "third": null, "third_percent": 0, "fourth": null, "fourth_percent": 0, "nitrogen": 0}, "nominal_atomic_percent": {"La": 32.99, "Mg": 8.77, "O": 58.25}, "method": "One cell of this glass, which learned potentials quenched from the melt and DFT then relaxed. One cell's values scatter about the glass's. Springs kept the hot anions from pairing. So fast a quench leaves more disorder than a real glass has, and the composition may really crystallise or unmix. VASP then calculated the cells in r²SCAN+rVV10 at one k-point, without spin. A cell counts as relaxed if no force is over 0.15 eV/Å. A learned potential proposes how the ions follow a strain or a field, and directions in which it slides are pinned. That can leave one cell's modulus a fifth too high. The moduli are Voigt's averages, an upper bound. Neighbours are counted within 1.32 times the cation's usual distance to its three nearest anions, and their means are over the cations. The mean bond length averages each kind of bond's median. The formation energy is from the elements' crystals and molecules, whose runs had their own cutoff and k-meshes, with no correction. The electrons' responses are plain r²SCAN's. The spectrum is of independent electrons on a finer mesh, with the empty bands raised by HSE06's shift. Tauc's line is fitted where α is 30,000 to 200,000 per cm, and no gap is given where it ends well below the cells' lowest transitions. The index is at 633 nm, from ε∞ in a finite field, with that spectrum's dispersion.", "check_against_measurements": {"summary": "Against measurements on dense films and bulk glasses of oxides and oxynitrides, this method's mean error, and its root-mean-square error in a change, were: density 1% low and 5% (45 cases); Young's modulus 18% low and 21% (29 cases); index 1% high and 3% (34 cases); dielectric constant κ 3% low and 37% (76 cases); Tauc gap 13% low and 23% (31 cases, and 1 with no value). Over amorphous materials of all sorts, they were 1% high and 2% for 50 bond lengths, and 1% high and 13% for 53 coordination numbers. No formation energy or thermal conductivity was compared.", "properties": {"density": {"bar": "met", "least_change_taken_as_resolved": "12%"}, "Young's modulus": {"bar": "missed, with an error in a change of 21% (23% among films), against a bar of 11% and 64% for predicting no change", "least_change_taken_as_resolved": "26%"}, "refractive index": {"bar": "missed, with an error in a change of 4.1% among films, against a bar of 3.5% and 19% for predicting no change", "least_change_taken_as_resolved": "7%"}, "dielectric constant κ": {"bar": "missed, with an error in a change of 37% (45% among films), against a bar of 15% and 90% for predicting no change", "least_change_taken_as_resolved": "57%"}, "Tauc gap": {"bar": "missed, with an error in a change of 23%, against a bar of 9% and 39% for predicting no change", "least_change_taken_as_resolved": "26%"}, "mean bond length": {"bar": "missed, with an error in a change of 2.7% among films, against a bar of 2% and 22% for predicting no change", "least_change_taken_as_resolved": "4%"}, "mean coordination number": {"bar": "missed, with an error in a change of 13% (15% among films), against a bar of 10% and 69% for predicting no change", "least_change_taken_as_resolved": "17%"}}}, "known_limit": "In the comparison with measurements, five of nine films with much La or Zr had a calculated κ of 1.6 to 1.8 times the measured one, though two of LaLuO₃ had a third too little. So a rise in κ that comes from adding either may not be real.", "atoms_in_the_cell": {"La": 32, "Mg": 9, "O": 57}, "density_g_per_cm3": 5.887, "youngs_modulus_gpa": 82.681, "mean_coordination": 5.951, "mean_bond_length_angstrom": 2.388, "formation_energy_ev_per_atom": -3.486, "bulk_modulus_gpa": 86.562, "shear_modulus_gpa": 30.833, "failures": [], "structure_from_the_learned_potential": {"cubic_cell_side_angstrom": 11.635, "positions_angstrom": {"La": [[5.188, 10.68, 3.201], [9.269, 6.266, 6.514], [1.276, 8.869, 10.041], [3.457, 5.789, 9.318], [2.389, 11.245, 0.605], [0.802, 8.314, 6.625], [6.423, 4.365, 7.295], [11.488, 0.06, 7.933], [9.62, 2.508, 5.557], [9.714, 4.111, 0.918], [9.361, 2.644, 9.241], [7.326, 4.665, 3.78], [6.723, 0.08, 10.269], [0.685, 2.086, 3.124], [1.529, 8.761, 3.043], [7.865, 1.199, 2.107], [6.812, 0.467, 6.413], [4.399, 2.632, 4.334], [7.068, 8.563, 5.183], [7.632, 6.788, 10.85], [11.323, 5.749, 9.169], [1.548, 3.343, 6.642], [10.564, 11.573, 0.002], [9.928, 10.538, 4.568], [4.046, 6.568, 5.215], [1.611, 3.123, 11.335], [2.641, 11.246, 5.791], [0.283, 5.647, 4.06], [8.809, 9.292, 8.523], [4.179, 2.258, 8.731], [4.805, 9.109, 8.273], [3.908, 5.485, 1.601]], "Mg": [[9.261, 6.955, 2.796], [6.675, 3.36, 10.491], [2.863, 11.351, 9.164], [10.74, 8.172, 0.587], [0.84, 6.008, 0.945], [4.643, 1.989, 0.925], [8.097, 9.594, 1.398], [6.473, 7.419, 2.216], [5.263, 9.032, 11.485]], "O": [[2.276, 1.823, 4.847], [6.895, 6.105, 5.699], [11.572, 3.494, 4.849], [3.565, 9.661, 10.685], [2.291, 3.86, 8.981], [11.103, 3.814, 10.475], [11.498, 6.004, 6.719], [5.411, 1.287, 2.601], [2.311, 5.139, 5.252], [9.288, 11.003, 1.829], [4.796, 0.297, 5.24], [10.456, 1.015, 3.907], [4.902, 11.579, 8.736], [2.688, 8.6, 5.177], [6.281, 10.335, 0.968], [7.834, 5.96, 1.72], [9.288, 1.877, 0.24], [9.045, 6.969, 8.89], [5.291, 4.347, 9.592], [2.521, 9.842, 7.915], [8.734, 3.123, 2.823], [0.34, 10.709, 5.886], [6.366, 1.907, 0.065], [6.499, 8.983, 9.92], [3.35, 3.21, 1.682], [7.347, 10.924, 4.378], [1.625, 7.033, 8.64], [5.483, 7.216, 0.53], [2.114, 6.6, 2.471], [2.271, 1.053, 7.735], [2.828, 10.805, 2.886], [3.451, 1.349, 11.0], [0.742, 1.182, 0.925], [8.958, 8.573, 11.613], [11.495, 8.21, 4.413], [1.048, 11.308, 10.085], [4.376, 3.362, 6.697], [9.1, 11.579, 9.611], [8.244, 4.464, 10.63], [5.282, 8.1, 3.617], [6.694, 9.823, 7.133], [8.042, 8.435, 2.972], [11.155, 9.328, 8.511], [2.402, 5.391, 11.447], [0.356, 4.139, 1.732], [0.043, 7.022, 10.991], [6.899, 2.124, 8.859], [9.451, 5.679, 4.256], [11.068, 2.347, 7.568], [9.233, 0.302, 6.466], [5.002, 4.913, 3.604], [6.967, 2.795, 5.373], [9.14, 8.65, 6.239], [4.703, 6.832, 7.532], [8.765, 4.082, 7.422], [0.523, 9.587, 0.792], [10.934, 6.799, 1.932]]}}, "structure_relaxed_by_dft": {"cubic_cell_side_angstrom": 11.629, "positions_angstrom": {"La": [[5.2, 10.69, 3.204], [9.281, 6.275, 6.511], [1.255, 8.87, 10.031], [3.468, 5.797, 9.324], [2.401, 11.236, 0.603], [0.798, 8.301, 6.614], [6.418, 4.408, 7.312], [11.477, 0.058, 7.904], [9.613, 2.518, 5.56], [9.717, 4.12, 0.921], [9.353, 2.633, 9.234], [7.346, 4.662, 3.786], [6.712, 0.082, 10.296], [0.667, 2.064, 3.131], [1.525, 8.778, 3.054], [7.932, 1.179, 2.173], [6.807, 0.474, 6.44], [4.419, 2.632, 4.335], [7.031, 8.562, 5.2], [7.627, 6.763, 10.836], [11.366, 5.712, 9.16], [1.55, 3.363, 6.639], [10.566, 11.549, 0.006], [9.89, 10.512, 4.567], [4.049, 6.567, 5.203], [1.624, 3.12, 11.346], [2.642, 11.252, 5.775], [0.282, 5.629, 4.028], [8.774, 9.291, 8.525], [4.179, 2.265, 8.735], [4.779, 9.111, 8.279], [3.911, 5.482, 1.581]], "Mg": [[9.255, 6.951, 2.81], [6.68, 3.369, 10.49], [2.848, 11.371, 9.168], [10.719, 8.148, 0.582], [0.846, 6.015, 0.932], [4.667, 1.971, 0.923], [8.083, 9.569, 1.396], [6.458, 7.39, 2.225], [5.257, 8.999, 11.484]], "O": [[2.289, 1.837, 4.83], [6.914, 6.119, 5.689], [11.561, 3.478, 4.839], [3.545, 9.616, 10.69], [2.277, 3.883, 8.98], [11.106, 3.782, 10.477], [11.512, 5.961, 6.735], [5.446, 1.292, 2.602], [2.306, 5.164, 5.219], [9.301, 10.953, 1.833], [4.799, 0.29, 5.254], [10.389, 1.009, 3.878], [4.899, 11.576, 8.755], [2.684, 8.605, 5.187], [6.269, 10.318, 0.969], [7.829, 5.942, 1.729], [9.296, 1.855, 0.268], [9.004, 6.967, 8.864], [5.3, 4.377, 9.611], [2.491, 9.866, 7.916], [8.761, 3.145, 2.815], [0.34, 10.699, 5.845], [6.38, 1.908, 0.056], [6.478, 8.96, 9.912], [3.372, 3.213, 1.643], [7.356, 10.924, 4.378], [1.649, 7.055, 8.629], [5.481, 7.181, 0.526], [2.118, 6.641, 2.441], [2.277, 1.079, 7.728], [2.826, 10.816, 2.894], [3.462, 1.332, 10.991], [0.754, 1.163, 0.937], [8.941, 8.563, 11.594], [11.465, 8.179, 4.39], [1.032, 11.322, 10.093], [4.375, 3.398, 6.703], [9.086, 11.58, 9.612], [8.256, 4.464, 10.612], [5.265, 8.113, 3.601], [6.664, 9.831, 7.137], [8.025, 8.419, 2.984], [11.134, 9.33, 8.495], [2.39, 5.4, 11.433], [0.382, 4.132, 1.74], [0.029, 7.009, 10.968], [6.883, 2.145, 8.837], [9.46, 5.668, 4.263], [11.065, 2.36, 7.573], [9.224, 0.304, 6.489], [5.015, 4.929, 3.586], [6.959, 2.794, 5.355], [9.109, 8.647, 6.232], [4.721, 6.838, 7.52], [8.75, 4.086, 7.401], [0.514, 9.565, 0.795], [10.896, 6.746, 1.899]]}}, "run_times": ["melt and quench on the learned potential PET-MAD-S 1.6 (with VASP's single points, to correct its pressure), 6 runs (98 to 103 atoms): 6,915 to 7,200 s each on 4 vCPUs (AMD EPYC).", "r²SCAN+rVV10 relaxation in VASP, 6 runs (98 to 103 atoms): 370 to 1,354 s each on 16 vCPUs (AMD EPYC, Intel Xeon).", "r²SCAN response to a field in VASP, 4 runs (103 atoms): 2,023 to 2,888 s each on 16 vCPUs (AMD EPYC, Intel Xeon).", "r²SCAN+rVV10 force constants in VASP, 4 runs (103 atoms): 556 to 1,017 s each on 16 vCPUs (AMD EPYC).", "r²SCAN+rVV10 elastic constants in VASP, 6 runs (98 to 103 atoms): 1,628 to 2,306 s each on 16 vCPUs (AMD EPYC, Intel Xeon).", "HSE06 levels in VASP, 4 runs (103 atoms): 310 to 603 s each on 16 vCPUs (AMD EPYC, Intel Xeon).", "r²SCAN optical spectrum in VASP, 4 runs (103 atoms): 1,118 to 1,890 s each on 16 vCPUs (AMD EPYC, Intel Xeon)."]}